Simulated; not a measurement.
{"formula": "YCoGa3Ge", "space_group": "I4mm", "property": "electric field gradients and quadrupole couplings", "method": {"name": "r²SCAN", "program": "dft", "known_error": "In our tests on 74 crystals, 83 quadrupole couplings of various elements lay typically 10% from the measured ones, and within 25% four times in five, though small ones can be far off."}, "notes": ["The gradients are for atoms at rest. Vzz is the tensor's principal value of largest size. A coupling is the size of eQVzz/h, for the isotope's tabulated quadrupole moment Q (Stone, IAEA, INDC(NDS)-0833, 2021). A site's number counts its element's sites in the structure's order.", "The remaining notes are on the crystal's structure and ground state.", "r²SCAN puts the magnetic metals Cr, Fe and Co too low in energy beside many of their compounds, so one that has been made can seem unstable, most of all where that element is among its competing phases."], "values": {"sites": {"Y1": {"Vzz_1e21_V_per_m2": -0.82, "asymmetry": 0.0}, "Y2": {"Vzz_1e21_V_per_m2": 2.86, "asymmetry": 0.0}, "Co1": {"Vzz_1e21_V_per_m2": 0.56, "asymmetry": 0.0, "isotope": "59Co", "quadrupole_coupling_size_MHz": 5.68, "highest_NQR_line_MHz": 1.22}, "Co2": {"Vzz_1e21_V_per_m2": -1.43, "asymmetry": 0.0, "isotope": "59Co", "quadrupole_coupling_size_MHz": 14.5, "highest_NQR_line_MHz": 3.11}, "Ga1": {"Vzz_1e21_V_per_m2": 13.0, "asymmetry": 0.75, "Vzz_axis": "at right angles to c", "isotope": "69Ga", "quadrupole_coupling_size_MHz": 53.6, "highest_NQR_line_MHz": 29.2}, "Ga2": {"Vzz_1e21_V_per_m2": 11.2, "asymmetry": 0.48, "Vzz_axis": "at right angles to c", "isotope": "69Ga", "quadrupole_coupling_size_MHz": 46.5, "highest_NQR_line_MHz": 24.1}, "Ga3": {"Vzz_1e21_V_per_m2": -13.7, "asymmetry": 0.63, "Vzz_axis": "at right angles to c", "isotope": "69Ga", "quadrupole_coupling_size_MHz": 56.5, "highest_NQR_line_MHz": 30.1}, "Ge1": {"Vzz_1e21_V_per_m2": 11.6, "asymmetry": 0.0, "isotope": "73Ge", "quadrupole_coupling_size_MHz": 55.1, "highest_NQR_line_MHz": 9.18}, "Ge2": {"Vzz_1e21_V_per_m2": -5.35, "asymmetry": 0.0, "isotope": "73Ge", "quadrupole_coupling_size_MHz": 25.4, "highest_NQR_line_MHz": 4.23}}}, "structure": {"cell": {"a": 4.157, "c": 23.927}, "sites": [["Y", "2a", 0, 0, 0], ["Y", "2a", 0, 0, 0.2946], ["Co", "2a", 0, 0, 0.1424], ["Co", "2a", 0, 0, 0.8631], ["Ga", "4b", 0, 0.5, 0.0903], ["Ga", "4b", 0, 0.5, 0.1964], ["Ga", "4b", 0, 0.5, 0.4026], ["Ge", "2a", 0, 0, 0.4999], ["Ge", "2a", 0, 0, 0.7701]], "relaxed_in": "r²SCAN", "starting_structure": "a calculated one, made by putting other elements into a structure from the Materials Project or the Crystallography Open Database and relaxing it with the learned potential PET-OMat"}, "ground_state": {"method": "r²SCAN", "program": "dft", "energy_above_hull_meV_per_atom": 15, "magnetic_order": "none"}, "notes_on_the_results": {"notes": ["By Löwdin's projections, Ga1's p orbital along the axis of Vzz holds 0.53 electrons, and the two across it 0.78 each on average; Ga2's p orbital along the axis of Vzz holds 0.55 electrons, and the two across it 0.79 each on average; Ga3's p orbital along the axis of Vzz holds 0.83 electrons, and the two across it 0.67 each on average. These counts move charge from anions to cations, so they compare only between sites with like neighbours, and to about 0.03 electron. In our tests such counts followed large changes of a gradient, but not always those of about 10%.", "At Y1, Y2, Co1, Co2, Ge1 and Ge2, a coarser mesh of k-points may change the gradient by up to a quarter, or by 0.04 × 10²¹ V/m² where it is small."]}, "run_times": {"this_property": ["r²SCAN single point with electric field gradients (12 atoms, 1,125 k-points): 22 s on 16 vCPUs (AMD EPYC).", "r²SCAN single point with electric field gradients (12 atoms, 576 k-points): 46 s on 4 vCPUs (AMD EPYC).", "r²SCAN single point (12 atoms, 576 k-points): 59 s on 4 vCPUs (AMD EPYC).", "Together these used 13 vCPU-minutes."]}}